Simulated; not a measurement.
{"formula": "CaZrIrO6", "space_group": "P-31c", "property": "refractive index and optical absorption", "method": {"name": "r²SCAN by independent particles, moved to HSE06's gap, without excitons, local fields, phonons or spin–orbit coupling", "program": "dft", "known_error": "We have no test on magnets, and in our tests on 54 other crystals with direct gaps over 1.2 eV, it missed the refractive index measured below the gap by 3% on average."}, "notes": ["Spin–orbit coupling, which is left out, may change the gap and this spectrum.", "The onsets share the error of HSE06's gap. In our one test on a magnet of a 4d or 5d metal HSE06's gap was about 2 eV wider than the measured one, and in 44 magnetic insulators of 3d metals it missed by 0.7 eV on average.", "The remaining notes are on the crystal's structure and ground state.", "With spin–orbit coupling a gap in r²SCAN is usually too narrow, so it needn't be nearer the real one than the gap without.", "The magnetic orders were compared without spin–orbit coupling, which is strong on Ir, and can change which is lowest.", "r²SCAN can choose the wrong magnetic order, or give one to a crystal that really has none."], "caution": "Some of these results are doubtful; see the notes after them.", "structure": {"cell": {"a": 5.322, "c": 9.85}, "sites": [["Ca", "2b", 0, 0, 0], ["Zr", "2c", "1/3", "2/3", 0.25], ["Ir", "2d", "2/3", "1/3", 0.25], ["O", "12i", 0.0233, 0.3744, 0.6409]], "relaxed_in": "r²SCAN", "starting_structure": "a calculated one from the Alexandria database"}, "values": {"refractive_index_at_long_wavelengths": 2.38, "electronic_permittivity": 5.68, "refractive_index_at_589_nm": 2.95, "refractive_index_at_589_nm_by_polarisation": {"across c": 3.08, "along c": 2.69}, "birefringence_at_long_wavelengths": 0.257, "birefringence_at_589_nm": 0.522, "abbe_number": null, "onset_of_direct_absorption_at_1_per_μm_eV": 2.11, "onset_above_band_gap_eV": 0.08, "onset_of_direct_absorption_at_10_per_μm_eV": 2.29, "direct_absorption_at_589_nm_per_μm": 0.9, "efficiency_of_an_ideal_solar_cell_0.5_μm_thick_by_direct_absorption_percent": 19.5}, "ground_state": {"method": "r²SCAN", "program": "dft", "energy_above_hull_meV_per_atom": 75, "magnetic_order": "antiferromagnetic", "kind_of_order_is_decided_in_this_method": false}, "notes_on_the_results": {"notes": ["Every transition is moved up by 1.15 eV, which makes the least direct gap 2.08 eV, as in HSE06. The band gap in HSE06 is 2.03 eV, and without phonons nothing is absorbed between the two.", "The transition across r²SCAN's least direct gap is weak: its Kane energy 2|p|²/m is 0.01 eV, as a mean over polarisations (0.00 across c and 0.04 along c). No transition at that point up to 3.0 eV higher has a mean Kane energy of 1 eV.", "The polarisations' onsets lie close together: their spread, from where one reaches 1 per μm to where all do, is 0.06 eV.", "Up to 9 eV, the mean ε₂, smoothed by 0.1 eV, has peaks of 5.5 at 2.5 eV, 6.8 at 3.8 eV and 5.4 at 8.1 eV.", "Light of 589 nm lies above the direct gap, so the index there is the real part of a complex one, which we haven't tested and which can change fast with the wavelength. The mean index doesn't rise from 656 nm to 486, where it is 2.70 and 2.54, so it has no Abbe number.", "Sunlight (AM1.5G) offers 13.9 mA/cm² above the band gap of 2.03 eV, of which a film 500 nm thick on a mirror, with no reflection at its front, absorbs 12.3 by direct transitions. With only the radiative loss of a perfect absorber with that gap, a film's efficiency would be 19.5%. That is as uncertain as the absorption near the edge.", "The shift exceeds the gap that it corrects, so the strength of the absorption near the edge is uncertain. Where that absorption is strong, the index is uncertain too, even at long wavelengths. In a magnet one shift for all transitions is crude, and those within an ion's own shell, which colour many such crystals, are missing. Its magnetic order, with its orbitals, has less symmetry than the given structure, and so adds to any difference between polarisations. Domains, or warmth, would average that part out. If p, d or f levels of Ir form a band edge, spin–orbit coupling mixes them, which can brighten a weak or forbidden transition, though not one that parity forbids.", "The order of its spins splits polarisations that the given structure makes alike, so the spread of the onsets is unsure, and the birefringence may owe something to that order.", "The remaining notes are on the crystal's structure and ground state.", "The magnetic order is undecided, since the states that were compared may fill their orbitals differently.", "The ground state's band edges weren't searched for again with spin–orbit coupling, so its gap with that may be too wide.", "Without a U, the gap in r²SCAN of a compound with moments on an open d shell can be several times too narrow."]}, "run_times": {"this_property": ["HSE06 single point with band energies (36 atoms, 16 k-points, bands at 8 k-points, spin-polarised): 1.9 min on 16 vCPUs (AMD EPYC).", "r²SCAN single point with independent-particle optics (36 atoms, 90 k-points, 45-point k-mesh for the optics, 315 bands, k·p interpolation between the k-points, spin-polarised): 2.7 min on 16 vCPUs (AMD EPYC).", "r²SCAN single point with independent-particle optics (36 atoms, 90 k-points, 1 k-point for the optics, 106 empty bands, spin-polarised): 50 s on 16 vCPUs (AMD EPYC).", "Together these used 88 vCPU-minutes."]}}